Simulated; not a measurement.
{"formula": "SrPbIn2I6", "space_group": "R3", "property": "relaxed structure and formation energy", "method": {"name": "r²SCAN+rVV10", "program": "dft"}, "notes": ["A learned potential took the relaxation's first steps, and DFT finished it. No distortion of lower symmetry was looked for, except any that an order of spins or orbitals brings, so the crystal may be unstable against one.", "The values with spin–orbit coupling rest on a further run, with no atom moved. All the others leave it out. In our tests on four compounds of Pb, formation energies lay 0.12 eV per atom below measured enthalpies on average without the coupling, and 0.03 below with it.", "The hull is built from a list of measured and predicted phases of these elements, in the same method. Most of those were relaxed by a learned potential and then loosely by DFT, which in a few left the potential's cell as it was.", "Without spin–orbit coupling, which lowers free atoms of Tl, Pb, Bi and Po, the cohesive energy is too high.", "A label such as In1 counts that element's sites, in the structure's order.", "Our list of phases has no other structure of this formula, so none was compared.", "Without spin–orbit coupling, the gap in r²SCAN+rVV10 of a halide of Tl or Pb is typically about 10% too narrow.", "With spin–orbit coupling a gap in r²SCAN+rVV10 is usually too narrow, so it needn't be nearer the real one than the gap without."], "structure": {"cell": {"a": 8.556, "c": 21.548}, "sites": [["Sr", "3a", 0, 0, 0], ["Pb", "3a", 0, 0, 0.4988], ["In", "3a", 0, 0, 0.2959], ["In", "3a", 0, 0, 0.7965], ["I", "9b", 0.053, 0.349, 0.5721], ["I", "9b", 0.0554, 0.6992, 0.0719]], "relaxed_in": "r²SCAN+rVV10", "before_relaxation": {"source": "a calculated one from the Alexandria database", "space_group": "R3", "cell": {"a": 8.595, "c": 22.479}, "sites": [["Sr", "3a", 0, 0, 0], ["Pb", "3a", 0, 0, 0.499], ["In", "3a", 0, 0, 0.3017], ["In", "3a", 0, 0, 0.8026], ["I", "9b", 0.0522, 0.3474, 0.5736], ["I", "9b", 0.0543, 0.6999, 0.0735]]}}, "values": {"formation_energy_eV_per_atom": -0.943, "energy_above_hull_meV_per_atom": 68, "cohesive_energy_eV_per_atom": 2.85, "band_gap_eV": 2.61, "gap_is_direct": false, "least_direct_gap_eV": 2.76, "density_g_per_cm3": 4.69, "volume_Å3_per_atom": 45.54, "magnetic_order": "none", "formation_energy_with_spin_orbit_eV_per_atom": -0.904, "band_gap_with_spin_orbit_eV": 1.94, "least_direct_gap_with_spin_orbit_eV": 2.01, "dimensions_of_bonding": 3, "is_polar": true, "nearest_neighbours_Å": {"Pb–I": 3.2, "Sr–I": 3.24, "In–I": 3.46}, "neighbours": {"Sr": "6 I (3 at 3.24 and 3 at 3.28 Å) [SrI₆ octahedron, angles 86 to 99°]", "Pb": "6 I (3 at 3.20 and 3 at 3.23 Å) [PbI₆ octahedron, angles 85 to 98°]", "In1": "6 I (3 at 3.46 and 3 at 3.47 Å) [InI₆ octahedron, angles 79 to 108°]", "In2": "6 I (3 at 3.46 and 3 at 3.48 Å) [InI₆ octahedron, angles 79 to 108°]", "I1": "1 Pb at 3.20 Å, 1 Sr at 3.28 Å and 2 In at 3.47 and 3.48 Å", "I2": "1 Pb at 3.23 Å, 1 Sr at 3.24 Å and 2 In at 3.46 Å"}, "lowest_mixture_of_other_formulas": [{"formula": "InI", "space_group": "Cmcm", "share_of_atoms": 0.4, "formation_energy_eV_per_atom": -0.522, "structure_is_from": "the Materials Project"}, {"formula": "PbI2", "space_group": "P6_3mc", "share_of_atoms": 0.3, "formation_energy_eV_per_atom": -0.732, "structure_is_from": "the Materials Project"}, {"formula": "SrI2", "space_group": "Pnma", "share_of_atoms": 0.3, "formation_energy_eV_per_atom": -1.944, "structure_is_from": "the Materials Project"}], "energy_above_that_mixture_meV_per_atom": 68}, "notes_on_the_results": {"notes": ["Through its 6 I, Sr shares a face with 1 In, edges with 3 In, and corners with 6 Pb and 3 In. Through its 6 I, Pb shares a face with 1 In, edges with 3 In, and corners with 6 Sr and 3 In. Through its 6 I, In1 shares a face with 1 Pb, edges with 3 Sr, and corners with 3 Pb and 6 In (In–I–In 123 to 124°). Through its 6 I, In2 shares a face with 1 Sr, edges with 3 Pb, and corners with 3 Sr and 6 In (In–I–In 123 to 124°).", "The formation energy is relative to fcc Sr (ferromagnetic in r²SCAN+rVV10, unlike the real metal; the moments lower that metal by about 8 meV per Sr atom), fcc Pb, fcc In and solid I₂.", "No moments survive from a start with parallel spins.", "The band gap is indirect, from Γ to the zone-boundary point k = (0, 0, 1.5). The least direct gap lies at a point near k = (0, 0, 1.2). Here k is in the reciprocal axes of the conventional cell."], "on_the_method": {"known_error": "On compounds with a large volume per atom in our tests, it missed measured formation enthalpies by 0.06 eV per atom and volumes by 1.7% on average. Its competing phases and elements may have used any of our builds. Put on one zero, their energies agreed within 0.13 meV per atom in nine of ten, but about one magnetic run in fifty ended in another state."}}, "run_times": {"relaxation_and_ground_state": ["The learned potential PET-MAD, first guess at the structure, which DFT may not use (10 atoms): 11 s on 4 vCPUs (Intel Xeon).", "r²SCAN+rVV10 single point, 2 runs (10 atoms): 13 s (16 k-points) and 19 s (25 k-points, spin-polarised) on 4 vCPUs (Intel Xeon).", "r²SCAN+rVV10 relaxation, 2 runs (10 atoms): 13 s (98 k-points, 2 steps) and 17 s (25 k-points, 7 steps) on 16 vCPUs (Intel Xeon).", "r²SCAN+rVV10 single point with band energies (10 atoms, 3×3×3 k-mesh, bands at 43 k-points): 16 s on 16 vCPUs (Intel Xeon).", "r²SCAN+rVV10 single point with band energies (10 atoms, 3×3×3 k-mesh, bands at 15 k-points): 25 s on 4 vCPUs (Intel Xeon).", "r²SCAN+rVV10+SOC single point with band energies, 2 runs (10 atoms, 16 k-points): 17 s (with a search for the band edges over many further k-points) and 19 s (bands at 9 k-points) on 16 vCPUs (Intel Xeon).", "Together these used 26 vCPU-minutes."]}}